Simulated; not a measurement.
{"series": "Loss of I from ZrIₙ as a radical, in the gas", "what_changes": "the number of ligands, n", "about": "These values are gathered from the members' own records, and the series may have further members that aren't given here. A pair of members is compared in the methods that have both. The methods disagree on it if two put it in opposite orders, each by more than any stated margin, and it's otherwise too close to tell if one is within that margin. Signs are counted likewise. A percentage is null where the mean size is within the margin. Agreement between methods doesn't show that they're right.", "quantities": [{"quantity": "the reaction's enthalpy at 298 K, in kJ/mol", "methods_and_checks": ["Single points, in Gaussian bases, on PBE0-D3(BJ) structures, with shared vibrational and spin–orbit terms. CCSD(T) is in a triple-zeta basis, with MP2's correction to quadruple zeta. A member may never have been made. The check that follows covers only the members that are marked as within it. On 30 measured transition metals' bond enthalpies (nearly all to F, Cl or methyl, and none of them to Zr or Hf), ωB97M-V is off by a mean of 18 kJ/mol (4.8%), and passes the marks that were set beforehand."], "members": [{"member": "ZrI4", "ωB97M-V": 305.9, "PBE0-D3(BJ)": 327.2, "r²SCAN-D4": 328.3, "ωB97M(2)": 331.2, "CCSD(T)": 330.3}, {"member": "ZrI3", "note": "In ωB97M-V the broken-symmetry singlet (a mixture of spins, with ⟨S²⟩ = 0.89 in ωB97M-V) of ZrI2 is only 8 kJ/mol higher, which is too little to be sure of its spin.", "ωB97M-V": 344.5, "PBE0-D3(BJ)": 356.2, "r²SCAN-D4": 358.3, "ωB97M(2)": 361.0, "CCSD(T)": 363.6}, {"member": "ZrI2", "note": "In ωB97M-V the broken-symmetry singlet (a mixture of spins, with ⟨S²⟩ = 0.89 in ωB97M-V) of ZrI2 is only 8 kJ/mol higher, which is too little to be sure of its spin. ZrI has a degenerate ground state, whose spin–orbit lowering (about 8 kJ/mol to first order) is treated only roughly, and may be missed in part or wholly. Every method shares that error.", "ωB97M-V": 363.6, "PBE0-D3(BJ)": 367.2, "r²SCAN-D4": 364.3, "ωB97M(2)": 386.0, "CCSD(T)": 388.1}, {"member": "ZrI", "note": "ZrI has a degenerate ground state, whose spin–orbit lowering (about 8 kJ/mol to first order) is treated only roughly, and may be missed in part or wholly. Every method shares that error. Zr has a degenerate ground state, whose spin–orbit lowering (about 9 kJ/mol to first order) is treated only roughly, and may be missed in part or wholly. Every method shares that error. The methods disagree on the spin of Zr: the quintet is lower in PBE0-D3(BJ) and r²SCAN-D4. Every value is for the triplet.", "ωB97M-V": 301.7, "PBE0-D3(BJ)": 348.8, "r²SCAN-D4": 353.1, "ωB97M(2)": 314.6, "CCSD(T)": 299.3}], "agreement": {"margin": 4.0, "all methods": {"on_each_member's_sign": {"agree": 4, "disagree": 0}, "on_each_pair's_order": {"agree": 5, "disagree": 1}}, "PBE0-D3(BJ) against ωB97M-V": {"on_each_member's_sign": {"agree": 4, "disagree": 0}, "on_each_pair's_order": {"agree": 5, "disagree": 1}, "mean_difference": 20.9, "mean_absolute_difference_as_percent_of_the_mean_size": 6.4, "mean_absolute_difference_in_changes_between_members_as_percent_of_their_mean_size": 62.5}, "r²SCAN-D4 against ωB97M-V": {"on_each_member's_sign": {"agree": 4, "disagree": 0}, "on_each_pair's_order": {"agree": 5, "disagree": 1}, "mean_difference": 22.1, "mean_absolute_difference_as_percent_of_the_mean_size": 6.7, "mean_absolute_difference_in_changes_between_members_as_percent_of_their_mean_size": 71.6}, "ωB97M(2) against ωB97M-V": {"on_each_member's_sign": {"agree": 4, "disagree": 0}, "on_each_pair's_order": {"agree": 6, "disagree": 0}, "mean_difference": 19.3, "mean_absolute_difference_as_percent_of_the_mean_size": 5.9, "mean_absolute_difference_in_changes_between_members_as_percent_of_their_mean_size": 19.2}, "CCSD(T) against ωB97M-V": {"on_each_member's_sign": {"agree": 4, "disagree": 0}, "on_each_pair's_order": {"agree": 6, "disagree": 0}, "mean_difference": 16.4, "mean_absolute_difference_as_percent_of_the_mean_size": 5.4, "mean_absolute_difference_in_changes_between_members_as_percent_of_their_mean_size": 38.3}}}, {"quantity": "the length of the bond that breaks, in Å", "methods_and_checks": ["Relaxed in PBE0-D3(BJ), in the DFT code. On 33 measured gas-phase bond lengths, PBE0-D3(BJ) is off by a mean of 0.009 Å (0.5%), and passes the marks that were set beforehand."], "members": [{"member": "ZrI4", "PBE0-D3(BJ)": 2.676}, {"member": "ZrI3", "PBE0-D3(BJ)": 2.686}, {"member": "ZrI2", "PBE0-D3(BJ)": 2.711}, {"member": "ZrI", "PBE0-D3(BJ)": 2.719}]}]}